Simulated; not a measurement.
{"formula": "Ca2La2Pt3", "space_group": "R-3m", "property": "relaxed structure and formation energy", "method": {"name": "r²SCAN", "program": "our DFT code", "known_error": "On alloys and other crystals with few anions or none in our tests, it missed measured formation enthalpies by 0.05 eV per atom and volumes by 1.5% on average. Its competing phases and elements may have used any of our builds. Put on one zero, their energies agreed within 0.13 meV per atom in nine of ten, but about one magnetic run in fifty ended in another state."}, "notes": ["A learned potential took the relaxation's first steps, and DFT finished it. No distortion of lower symmetry was looked for, except any that an order of spins or orbitals brings, so the crystal may be unstable against one.", "The values with spin–orbit coupling rest on a further run, with no atom moved. All the others leave it out. In our tests on six compounds, our DFT code and VASP differed by 0.01 eV per atom on average in the coupling's effect on the formation energy.", "The hull is built from a list of measured and predicted phases of these elements, in the same method. Most of those were relaxed by a learned potential and then loosely by DFT, which in a few left the potential's cell as it was.", "In our tests the cohesive energies of 22 transition metals missed by 0.4 eV per atom on average, and a compound carries its elements' errors in proportion.", "The states at the Fermi level are averaged over about 0.1 eV.", "A label such as Pt1 counts that element's sites, in the structure's order.", "The formation energy is relative to fcc Ca, double hcp La and fcc Pt.", "Our list of phases has no other structure of this formula, so none was compared."], "structure": {"cell": {"a": 5.04, "c": 24.668}, "sites": [["Ca", "6c", 0, 0, 0.3689], ["La", "6c", 0, 0, 0.1203], ["Pt", "3a", 0, 0, 0], ["Pt", "6c", 0, 0, 0.2441]], "relaxed_in": "r²SCAN", "before_relaxation": {"source": "a calculated one from the Alexandria database", "space_group": "R-3m", "cell": {"a": 5.081, "c": 24.639}, "sites": [["Ca", "6c", 0, 0, 0.3691], ["La", "6c", 0, 0, 0.1204], ["Pt", "3a", 0, 0, 0], ["Pt", "6c", 0, 0, 0.2431]]}}, "values": {"formation_energy_eV_per_atom": -0.993, "energy_above_hull_meV_per_atom": 85, "cohesive_energy_eV_per_atom": 5.15, "band_gap_eV": 0.0, "states_at_fermi_level_per_eV_per_atom": 0.71, "unenhanced_sommerfeld_coefficient_mJ_per_K2_per_mol_of_atoms": 1.66, "density_g_per_cm3": 8.66, "volume_Å3_per_atom": 25.84, "magnetic_order": "none", "formation_energy_with_spin_orbit_eV_per_atom": -0.955, "band_gap_with_spin_orbit_eV": 0.0, "states_at_fermi_level_with_spin_orbit_per_eV_per_atom": 0.69, "dimensions_of_bonding": 3, "is_polar": false, "nearest_neighbours_Å": {"La–Pt": 2.97, "Ca–Pt": 3.04}, "neighbours": {"Ca": "7 Pt (3 at 3.04, 1 at 3.08 and 3 at 3.20 Å), 3 Ca at 3.40 Å and 3 La at 3.58 Å", "La": "5 Pt (1 at 2.97, 3 at 3.01 and 1 at 3.06 Å), 3 Ca at 3.58 Å and 3 La at 3.70 Å", "Pt1": "2 La at 2.97 Å and 6 Ca at 3.04 Å", "Pt2": "4 La (3 at 3.01 and 1 at 3.06 Å) and 4 Ca (1 at 3.08 and 3 at 3.20 Å)"}, "shortest_distances_of_other_pairs_Å": {"Pt–Pt": 3.65}, "lowest_mixture_of_other_formulas": [{"formula": "LaPt", "space_group": "Cmcm", "share_of_atoms": 0.457, "formation_energy_eV_per_atom": -1.273, "structure_is_from": "the Materials Project"}, {"formula": "Ca7Pt3", "space_group": "Pnma", "share_of_atoms": 0.286, "formation_energy_eV_per_atom": -0.769, "structure_is_by_analogy": true}, {"formula": "Ca3La2Pt4", "space_group": "P2_1/c", "share_of_atoms": 0.257, "formation_energy_eV_per_atom": -1.076, "structure_is_from": "Alexandria"}], "energy_above_that_mixture_meV_per_atom": 85}, "notes_on_the_results": {"notes": ["No lower state came from starting with parallel or opposed spins."]}, "run_times": {"relaxation_and_ground_state": ["The learned potential PET-MAD, first guess at the structure, which DFT may not use (7 atoms): 15 s on 4 vCPUs (AMD EPYC).", "Our DFT code, r²SCAN single point, 10 runs: from 5 s (7 atoms, 196 k-points, light settings) to 33 s (14 atoms, 98 k-points, spin-polarised, light settings) on 4 vCPUs, summing to 2.6 min.", "Our DFT code, r²SCAN single point, 2 runs (14 atoms, 128 k-points, spin-polarised, light settings): 21 to 23 s each on 16 vCPUs (Intel Xeon).", "Our DFT code, r²SCAN relaxation (7 atoms, 242 k-points, 7 steps): 41 s on 4 vCPUs (Intel Xeon).", "Our DFT code, r²SCAN single point with band energies (7 atoms, 256 k-points, bands at 150 k-points): 35 s on 4 vCPUs (Intel Xeon).", "Our DFT code, r²SCAN single point with density of states (7 atoms, 108 k-points, 864-point k-mesh for the density of states): 10 s on 4 vCPUs (Intel Xeon).", "Our DFT code, r²SCAN+SOC single point with density of states (7 atoms, 108 k-points, 864-point k-mesh for the density of states): 17 s on 16 vCPUs (Intel Xeon).", "Together these used 34 vCPU-minutes."]}}